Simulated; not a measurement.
{"formula": "Cs2SBr4", "space_group": "I4/mmm", "property": "spin–orbit splittings at the band edges", "method": {"name": "r²SCAN with spin–orbit coupling", "program": "dft", "known_error": "In our tests on 11 semiconductors with no atom heavier than tellurium, r²SCAN's split-off energies were typically 5% under the measured ones (in Carrier and Wei, arXiv:cond-mat/0403409), while its gaps are usually too narrow, and its spin splittings have had only one test against measurement (Sakano et al., arXiv:1205.3005)."}, "notes": ["The bands, and so the gap, were made self-consistent with spin–orbit coupling, with no atom moved.", "The crystal has an inversion, which with time reversal keeps every level twofold, so no band's spins are split.", "Coordinates of k are in the reciprocal axes of the conventional cell.", "The remaining notes are on the crystal's structure and ground state.", "The gap of a halide in r²SCAN+rVV10 is typically 25 to 35% too narrow, by our tests."], "structure": {"cell": {"a": 7.621, "c": 9.79}, "sites": [["Cs", "4d", 0, 0.5, 0.25], ["S", "2a", 0, 0, 0], ["Br", "8h", 0.2346, 0.2346, 0]], "relaxed_in": "r²SCAN+rVV10", "starting_structure": "a calculated one from the Alexandria database"}, "values": {"r²SCAN_gap_without_the_coupling_eV": 2.11, "r²SCAN_gap_with_the_coupling_eV": 2.11, "valence_top_at": "near k = (0.5, 0.5, 0.33)", "conduction_bottom_at": "near k = (0.5, 0, 0.08)", "valence_spin_splitting_meV": 0, "valence_spin_splitting_coefficient_α_eV_Å": 0, "conduction_spin_splitting_meV": 0, "conduction_spin_splitting_coefficient_α_eV_Å": 0}, "ground_state": {"method": "r²SCAN+rVV10", "program": "dft", "energy_above_hull_meV_per_atom": 83, "magnetic_order": "none"}, "notes_on_the_results": {"notes": ["Without the coupling, neither edge is a threefold level that lies clear of the other bands, so no split-off energy is given."]}, "run_times": {"this_property": ["r²SCAN single point, 2 runs (7 atoms): 7 s (45 k-points) and 10 s (5×5×5 k-mesh) on 4 vCPUs (Intel Xeon).", "r²SCAN single point with band energies, 2 runs (7 atoms, 45 k-points): 13 s (bands at 20 k-points) and 15 s (bands at 39 k-points) on 4 vCPUs (Intel Xeon).", "r²SCAN+SOC single point with band energies (7 atoms, 45 k-points, with a search for the band edges over many further k-points): 13 s on 16 vCPUs (Intel Xeon).", "Together these used 6.5 vCPU-minutes."]}}